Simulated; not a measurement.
{"material": "amorphous SiO₂/largely crystalline HfO₂ with an oxide layer of 50% Mg and 50% V, at 3.6×10¹⁴ cations/cm²", "family": "thinner and thicker dipole layers between amorphous silica and largely crystalline hafnia", "design": {"dopant": "V", "codopant": "Mg", "share": 50, "cations": 4}, "added_cations_1e14_per_cm2": {"Mg": 1.81, "V": 1.81}, "method": "Learned potentials made this structure. NEP89 quenched the two films, and PET-MAD relaxed them, and then, with every mass set to 25 u, melted the middle of the stack at 5000 K, held it at 3200 K for 4.5 ps, cooled it to 1400 K in 9 ps and then to 100 K, and relaxed it. r²SCAN at 500 eV (PAW, Γ point, dipole correction) then relaxed it for up to 12 steps, towards 0.12 eV/Å. Atoms tagged 0 stayed where the potentials put them, and those tagged 2 moved as one body. The undoped stacks' and crystalline oxides' values were calculated beforehand in the DFT code, with the same PAW files. A threshold shift is the vacuum step of a blank, which is the same stack with a layer of HfO₂, less this stack's. The blank's layer has as many cations as this one. What HSE06 adds to the blank is taken from a blank with eight. No cell was tested for whether bonds still join the silica to the hafnia.", "check_against_measurements": "At this dose the method failed its check. With La, Al and Y, mean shifts from the blank were 0.165 V off, where predicting no shift gives 0.166, though the three came out in the measured order. From the stack with no layer, which wasn't the check's zero, they were 0.05 V off. The measured values were interpolated or scaled from other doses, and the other elements and quantities are unchecked at this one. Measured with Mg alone, in other stacks: −0.2 V (Ritzenthaler et al., ICICDT 2015) and −0.5 V (Sato et al., VLSI Symposium 2008), both at unknown doses. No measured shift was compared for V.", "limits": "There is no silicon channel, gate metal or fixed charge, and the layer was put at the interface by hand. The potentials have no explicit long-range electrostatics. PET-MAD's energies favour large dipoles more than r²SCAN's do, so it probably exaggerates differences between layers. The slab's free faces can set its gap. The melt's height is fixed by an assumed volume for each oxide, which the added thickness mostly repeats.", "note": "This is one small glass. Its step scatters from glass to glass by 0.6 to 1.2 V, depending on the layer, so only the mean of many is a prediction. A state's shares are as the DFT code divides it among the atoms, and another division would give other shares.", "zero_of_the_shifts": "The blank only adds HfO₂ to HfO₂, which should shift nothing, yet its vacuum step lies 0.21 ± 0.05 V from that of the stack with no layer, for an unknown cause. So the zero of these shifts is unsure by about that much, and those from the blank were mostly more negative than the measured ones. This layer's mean shift is negative from the blank and positive from the stack with no layer, so the calculation doesn't show which way it moves a threshold.", "threshold_shift_of_all_cells_V": {"mean": -0.188, "standard_error": 0.069, "cells": 125, "mean_from_the_stack_with_no_layer": 0.022}, "r2SCAN": {"vacuum_step_hafnia_less_silica_eV": -2.212, "slab_gap_eV": 1.405, "highest_filled_state_shares": {"Si": 0.0, "O": 0.95, "Hf": 0.05, "V": 0.0, "Mg": 0.0}, "lowest_empty_state_shares": {"Si": 0.0, "O": 0.25, "Hf": 0.03, "V": 0.72, "Mg": 0.0}, "threshold_shift_V": 0.856, "largest_force_left_eV_per_angstrom": 0.085, "dopants": {"Mg": {"effective_coordination_number": 4.17, "oxygen_bond_angstrom": 2.061, "share_of_its_oxygens_on_Si": 0.7, "share_of_its_oxygens_on_Hf": 0.6}, "V": {"effective_coordination_number": 4.01, "oxygen_bond_angstrom": 1.737, "share_of_its_oxygens_on_Si": 0.0, "share_of_its_oxygens_on_Hf": 0.89}}, "Si_O_Si_bridges": 44, "oxygens_on_one_Si": 8, "O_O_bonds": 0}, "structure_from_the_learned_potentials": {"cell_angstrom": [10.5, 10.5, 28.0], "elements": "Si Si O O O O Si Si O Si Si Si O O Si O O O O O Si Si Si O Si Si O O Si Si O Si O O O O O Si Si O O O O O O O O O O O Si O Si O O O Si O O O Si O O O O O O O O Si Si O O O O O O O O Hf Hf O Hf Hf O O Hf O O Hf Hf O O O Hf O O O O O O O Hf O O Hf Hf Hf Hf O O Hf Hf O O O Hf Hf O O O O O O Hf O O Hf Hf O O O O Hf O O Hf O O O Hf O Hf O O O O V O Mg Mg O O O V", "tags": "01010001011101111101010101100000111011110001101110110101101000011001101012222211222222211221121212121111111222211221222111212212121221111122111111111111111", "positions_angstrom": [[0.085, 1.847, 6.404], [1.07, 8.158, 9.453], [5.733, 1.923, 9.066], [2.392, 1.926, 14.342], [9.48, 2.924, 5.773], [9.494, 8.159, 6.344], [8.336, 3.964, 6.399], [1.16, 8.913, 12.476], [6.788, 7.422, 6.114], [2.987, 3.37, 11.394], [6.852, 1.813, 10.213], [2.445, 0.935, 13.062], [6.843, 3.628, 5.825], [4.265, 3.951, 12.258], [5.299, 7.486, 11.236], [1.466, 4.514, 14.422], [5.485, 5.874, 11.045], [8.454, 9.833, 12.873], [8.656, 5.58, 6.295], [3.358, 0.667, 17.059], [0.212, 9.227, 6.695], [10.444, 3.666, 11.693], [4.4, 2.756, 8.671], [10.135, 2.401, 12.58], [8.275, 7.118, 6.776], [8.801, 7.434, 9.853], [7.905, 6.93, 13.416], [4.267, 8.167, 5.332], [3.259, 9.254, 6.083], [3.869, 7.798, 8.451], [1.657, 8.867, 5.971], [5.261, 3.991, 6.086], [6.561, 8.424, 11.519], [8.177, 6.317, 10.845], [1.058, 10.496, 12.959], [4.216, 2.88, 5.461], [4.449, 7.764, 12.581], [3.766, 8.798, 13.618], [8.194, 5.752, 12.378], [3.534, 3.398, 9.863], [1.594, 2.156, 5.855], [10.28, 0.24, 6.208], [2.362, 7.375, 8.879], [4.678, 8.001, 9.828], [1.46, 8.879, 10.878], [8.092, 7.309, 8.396], [8.322, 1.668, 9.548], [2.704, 1.814, 11.742], [6.491, 3.198, 10.976], [3.715, 9.208, 7.653], [1.58, 3.13, 15.134], [8.678, 8.987, 10.36], [5.203, 6.975, 6.012], [6.99, 4.727, 12.778], [8.313, 3.641, 7.98], [6.812, 0.458, 11.081], [7.64, 9.615, 11.48], [0.012, 2.103, 8.005], [10.387, 7.094, 9.725], [4.516, 6.73, 7.451], [3.172, 1.799, 6.132], [5.078, 5.465, 5.386], [3.427, 1.845, 7.743], [1.557, 4.136, 11.58], [9.713, 5.033, 12.457], [3.462, 0.288, 5.575], [4.916, 3.97, 7.698], [3.628, 10.331, 13.074], [6.022, 0.452, 16.611], [9.313, 2.744, 8.874], [5.758, 4.421, 11.763], [0.502, 9.185, 8.313], [1.296, 9.563, 17.046], [4.341, 4.254, 20.855], [1.865, 2.498, 22.613], [4.674, 6.003, 22.666], [9.924, 2.496, 22.667], [1.865, 6.001, 22.613], [10.464, 7.308, 17.922], [9.023, 8.342, 14.204], [3.231, 9.5, 21.14], [7.114, 9.502, 22.611], [5.819, 7.749, 22.241], [0.567, 4.246, 22.242], [4.341, 0.751, 20.856], [1.813, 7.751, 20.654], [0.566, 7.747, 22.241], [0.175, 2.391, 15.54], [5.509, 6.109, 19.182], [0.57, 0.746, 22.242], [8.482, 9.499, 21.139], [5.731, 9.485, 18.55], [5.547, 7.332, 17.066], [9.594, 0.748, 20.855], [1.729, 0.555, 18.502], [7.064, 7.747, 20.654], [5.757, 2.414, 18.423], [1.865, 9.499, 22.613], [10.485, 4.53, 17.486], [7.115, 6.002, 22.614], [4.849, 4.622, 17.292], [3.097, 9.513, 19.037], [6.794, 4.228, 18.563], [2.435, 3.395, 16.591], [5.262, 2.7, 15.365], [1.676, 8.013, 18.557], [1.621, 3.931, 18.492], [3.23, 6.003, 21.14], [5.816, 0.749, 22.242], [4.673, 9.5, 22.666], [7.111, 2.499, 22.611], [4.314, 9.354, 17.031], [9.24, 6.061, 16.94], [9.924, 5.997, 22.664], [1.814, 4.25, 20.656], [4.346, 8.892, 15.1], [8.48, 2.497, 21.141], [8.481, 5.998, 21.139], [4.671, 2.503, 22.668], [8.204, 9.393, 19.019], [3.022, 2.503, 18.974], [8.771, 0.736, 17.486], [9.591, 4.245, 20.856], [8.177, 2.685, 18.965], [3.231, 2.502, 21.139], [7.063, 0.749, 20.655], [0.371, 9.649, 19.168], [5.816, 4.251, 22.243], [9.325, 2.681, 17.035], [7.061, 4.251, 20.657], [10.428, 7.926, 12.834], [1.814, 0.752, 20.655], [9.592, 7.748, 20.852], [6.941, 7.799, 18.547], [8.086, 6.003, 18.897], [0.486, 2.199, 18.344], [7.021, 0.676, 18.505], [2.228, 8.208, 13.497], [4.342, 7.752, 20.853], [9.924, 9.497, 22.666], [9.71, 9.38, 17.369], [2.777, 5.812, 18.87], [4.256, 2.445, 17.049], [8.151, 2.018, 15.285], [8.183, 7.914, 16.867], [3.216, 7.58, 17.281], [9.921, 6.676, 15.188], [4.43, 6.191, 17.849], [6.26, 0.65, 13.843], [0.575, 6.009, 13.726], [9.632, 1.153, 14.027], [9.608, 9.847, 15.37], [9.943, 3.592, 10.128], [7.958, 4.327, 16.901], [6.49, 1.465, 15.17]]}, "structure_after_r2SCAN": {"cell_angstrom": [10.5, 10.5, 28.0], "elements": "Si Si O O O O Si Si O Si Si Si O O Si O O O O O Si Si Si O Si Si O O Si Si O Si O O O O O Si Si O O O O O O O O O O O Si O Si O O O Si O O O Si O O O O O O O O Si Si O O O O O O O O Hf Hf O Hf Hf O O Hf O O Hf Hf O O O Hf O O O O O O O Hf O O Hf Hf Hf Hf O O Hf Hf O O O Hf Hf O O O O O O Hf O O Hf Hf O O O O Hf O O Hf O O O Hf O Hf O O O O V O Mg Mg O O O V", "tags": "01010001011101111101010101100000111011110001101110110101101000011001101012222211222222211221121212121111111222211221222111212212121221111122111111111111111", "positions_angstrom": [[0.085, 1.847, 6.404], [1.069, 8.153, 9.436], [5.733, 1.923, 9.066], [2.614, 1.887, 14.183], [9.48, 2.924, 5.773], [9.494, 8.159, 6.344], [8.336, 3.964, 6.399], [1.158, 8.903, 12.442], [6.788, 7.422, 6.114], [3.018, 3.37, 11.356], [6.853, 1.731, 10.195], [2.531, 0.89, 12.905], [6.843, 3.628, 5.825], [4.287, 3.899, 12.26], [5.312, 7.371, 11.182], [1.65, 4.5, 14.262], [5.527, 5.766, 10.983], [8.395, 9.742, 12.892], [8.656, 5.58, 6.295], [3.559, 0.659, 16.829], [0.212, 9.227, 6.695], [10.497, 3.65, 11.639], [4.4, 2.756, 8.671], [10.257, 2.359, 12.497], [8.275, 7.118, 6.776], [8.819, 7.374, 9.843], [7.981, 6.822, 13.432], [4.267, 8.167, 5.332], [3.259, 9.254, 6.083], [3.869, 7.798, 8.451], [1.657, 8.867, 5.971], [5.261, 3.991, 6.086], [6.545, 8.309, 11.583], [8.206, 6.245, 10.831], [1.108, 10.5, 12.906], [4.216, 2.88, 5.461], [4.362, 7.595, 12.47], [3.789, 8.729, 13.461], [8.24, 5.675, 12.358], [3.568, 3.459, 9.843], [1.594, 2.156, 5.855], [10.28, 0.24, 6.208], [2.362, 7.375, 8.879], [4.726, 7.96, 9.799], [1.476, 8.873, 10.854], [8.092, 7.309, 8.396], [8.336, 1.656, 9.555], [2.721, 1.793, 11.598], [6.502, 3.061, 11.048], [3.715, 9.208, 7.653], [1.806, 3.108, 14.95], [8.674, 8.902, 10.393], [5.203, 6.975, 6.012], [7.027, 4.662, 12.753], [8.313, 3.641, 7.98], [6.802, 0.324, 10.978], [7.611, 9.513, 11.481], [0.012, 2.103, 8.005], [10.408, 7.063, 9.707], [4.516, 6.73, 7.451], [3.172, 1.799, 6.132], [5.078, 5.465, 5.386], [3.427, 1.845, 7.743], [1.595, 4.15, 11.524], [9.767, 4.982, 12.436], [3.462, 0.288, 5.575], [4.916, 3.97, 7.698], [3.663, 10.236, 12.841], [6.183, 0.574, 16.365], [9.313, 2.744, 8.874], [5.789, 4.335, 11.752], [0.502, 9.185, 8.313], [1.55, 9.523, 16.828], [4.574, 4.239, 20.615], [2.097, 2.483, 22.373], [4.906, 5.988, 22.426], [10.156, 2.481, 22.427], [2.097, 5.986, 22.373], [10.661, 7.307, 17.736], [9.03, 8.278, 14.212], [3.463, 9.485, 20.9], [7.346, 9.487, 22.371], [6.051, 7.734, 22.001], [0.8, 4.23, 22.002], [4.574, 0.736, 20.616], [2.046, 7.736, 20.414], [0.799, 7.732, 22.001], [0.419, 2.351, 15.381], [5.729, 6.136, 18.961], [0.802, 0.731, 22.002], [8.714, 9.484, 20.899], [5.973, 9.484, 18.258], [5.778, 7.303, 16.81], [9.826, 0.733, 20.615], [1.969, 0.548, 18.278], [7.296, 7.732, 20.414], [5.981, 2.405, 18.244], [2.097, 9.484, 22.373], [10.724, 4.509, 17.28], [7.348, 5.987, 22.374], [5.082, 4.594, 17.121], [3.341, 9.492, 18.8], [7.006, 4.214, 18.336], [2.682, 3.378, 16.386], [5.497, 2.838, 15.177], [1.899, 7.99, 18.324], [1.869, 3.911, 18.259], [3.462, 5.988, 20.9], [6.049, 0.734, 22.002], [4.905, 9.484, 22.426], [7.344, 2.484, 22.371], [4.493, 9.343, 16.8], [9.476, 6.014, 16.757], [10.157, 5.982, 22.424], [2.046, 4.235, 20.416], [4.505, 8.9, 14.877], [8.713, 2.482, 20.901], [8.713, 5.982, 20.899], [4.903, 2.488, 22.428], [8.433, 9.358, 18.782], [3.263, 2.478, 18.749], [8.989, 0.717, 17.278], [9.824, 4.23, 20.616], [8.402, 2.672, 18.737], [3.463, 2.487, 20.899], [7.296, 0.734, 20.415], [0.616, 9.647, 18.943], [6.048, 4.236, 22.003], [9.551, 2.657, 16.825], [7.293, 4.236, 20.417], [10.421, 7.932, 12.77], [2.046, 0.737, 20.415], [9.824, 7.733, 20.612], [7.163, 7.794, 18.292], [8.305, 6.007, 18.656], [0.722, 2.187, 18.141], [7.236, 0.675, 18.262], [2.226, 8.197, 13.478], [4.575, 7.736, 20.613], [10.156, 9.482, 22.426], [9.954, 9.364, 17.155], [3.017, 5.802, 18.644], [4.508, 2.411, 16.837], [8.37, 1.997, 15.08], [8.394, 7.924, 16.561], [3.443, 7.556, 17.046], [10.136, 6.638, 15.041], [4.659, 6.184, 17.618], [6.334, 0.836, 13.574], [0.738, 6.008, 13.559], [9.838, 1.051, 13.884], [9.861, 9.831, 15.191], [9.948, 3.611, 10.102], [8.178, 4.3, 16.692], [6.673, 1.579, 14.919]]}, "run_times": ["melt and quench of 2 cells with the learned potential PET-MAD, 64 runs (155 atoms): 1,816 to 5,618 s each on 4 vCPUs (AMD EPYC, Intel Xeon).", "r²SCAN relaxation, 128 runs (155 atoms): 90 to 798 s each on 16 vCPUs (AMD EPYC, Intel Xeon).", "HSE06 single point, 4 runs (155 atoms): 434 to 780 s each on 16 vCPUs (AMD EPYC)."]}